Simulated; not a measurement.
{"formula": "CaSn2F11", "space_group": "Ibam", "property": "band gap", "method": {"name": "HSE06, without phonons or spin–orbit coupling, but for the values that name the coupling", "program": "dft", "known_error": "We have no test on such magnets, and in our tests on 44 magnetic insulators of 3d metals HSE06 missed the measured gap by 0.7 eV on average."}, "notes": ["Whether the gap is direct is left open, since the calculated cell is nearly 2 copies of a smaller one, whose bands it folds together.", "That is with the moments along c, and is only an estimate, since a magnet's band edges may be other states in the two methods.", "The remaining notes are on the crystal's structure and ground state.", "r²SCAN can choose the wrong magnetic order, or give one to a crystal that really has none."], "caution": "The crystal's structure or ground state is in some doubt; see the notes after the results.", "structure": {"cell": {"a": 7.785, "b": 10.819, "c": 10.763}, "sites": [["Ca", "4a", 0, 0, 0.25], ["Sn", "8j", 0.2446, 0.2522, 0], ["F", "4d", 0.5, 0, 0], ["F", "8j", 0.0063, 0.6929, 0], ["F", "16k", 0.1773, 0.1326, 0.1257], ["F", "16k", 0.187, 0.1289, 0.3742]], "relaxed_in": "r²SCAN", "starting_structure": "a calculated one from the Alexandria database"}, "values": {"band_gap_eV": 4.48, "gap_type": null, "least_direct_gap_eV": null, "band_gap_with_spin_orbit_eV": 4.48, "sizes_of_the_largest_moments_within_atomic_spheres_μB": {"F": 0.85}}, "ground_state": {"method": "r²SCAN", "program": "dft", "energy_above_hull_meV_per_atom": 64, "band_gap_eV": 2.51, "band_gap_with_spin_orbit_eV": 2.51, "magnetic_order": "ferromagnetic", "kind_of_order_is_decided_in_this_method": false}, "notes_on_the_results": {"notes": ["Spin–orbit coupling doesn't change the gap in r²SCAN on this structure, and so is taken not to change HSE06's.", "The remaining notes are on the crystal's structure and ground state.", "The crystal's relaxation moved far from the starting structure.", "The crystal's structure is within 0.1 Å of space group Cmmm.", "The magnetic order is undecided, since the lowest states are too close to rank with confidence."]}, "run_times": {"this_property": ["HSE06 single point with band energies (28 atoms, 3×3×3 k-mesh, bands at 7 k-points, spin-polarised): 95 s on 16 vCPUs (AMD EPYC)."]}}